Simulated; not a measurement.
{"formula": "Sb2Te3", "space_group": "R-3m", "property": "relaxed structure and ground state", "method": {"name": "vdW-DF3-opt2", "program": "VASP 6.6.1", "in_general": "The crystal is relaxed with density functional theory in VASP, a plane-wave PAW code, using vdW-DF3-opt2, a nonlocal van der Waals functional, with spin. DFT starts from a learned potential's guess (PET-MAD or PET-OMat) where that lies near the starting structure, and from the starting structure too where the guess goes far. A few collinear magnetic orders are tried wherever a moment survives, and the relaxation keeps the starting symmetry unless such an order lowers it. All this is at 0 K, for perfectly ordered crystals, without zero-point energy, spin–orbit coupling or a Hubbard U. VASP gives the energies, forces and stresses, and our own optimiser moves the atoms and the cell, with the stress corrected for the finite cutoff."}, "values": {"volume_Å3_per_atom": 32.53, "density_g_per_cm3": 6.39, "formation_energy_eV_per_atom": -0.117, "band_gap_eV": 0.0, "magnetic_order": "none"}, "structure": {"cell": {"a": 4.315, "c": 30.261}, "sites": [["Sb", "6c", 0, 0, 0.3988], ["Te", "3a", 0, 0, 0], ["Te", "6c", 0, 0, 0.2111]], "relaxed_in": "vdW-DF3-opt2", "starting_structure": "a measured one from the Crystallography Open Database", "before_relaxation": {"space_group": "R-3m", "cell": {"a": 4.264, "c": 30.458}, "sites": [["Sb", "6c", 0, 0, 0.3988], ["Te", "3a", 0, 0, 0], ["Te", "6c", 0, 0, 0.2128]]}}, "measured": ["Measured at 302 K: a = 4.264 Å and c = 30.458 Å (Anderson and Krause, Acta Crystallographica B, 1974; COD 9007590). The relaxed volume is 1.7% larger. In the measured cell, the relaxed fractional coordinates put every atom within 0.06 Å of its measured place."], "notes_on_the_results": {"notes": ["Relaxed Sb₂Te₃: space group R-3m, 5 atoms in the primitive cell, 32.53 Å³ per atom, 6.39 g/cm³", "Neighbours: Sb has 6 Te (3 at 3.03 and 3 at 3.18 Å) [SbTe₆ octahedron, angles 85 to 92°]. Te1 has 6 Sb at 3.18 Å. Te2 has 3 Sb at 3.03 Å.", "The strongest bonds, judged by their lengths, form layers, and the shortest contact between those is Te–Te at 3.67 Å.", "DFT ends in this structure both from the starting structure and from a learned potential's guess.", "Formation energy: −0.117 eV per atom, from rhombohedral Sb (space group R-3m) and trigonal Te (space group P3_121).", "Magnetism: no moments survive from a start with parallel spins.", "Band gap (vdW-DF3-opt2): none, or under 0.05 eV, as the valence and conduction bands touch or nearly do. They are at most 0.01 eV apart, and the search goes no further. The density of states at the Fermi level, averaged over about 0.1 eV, is under 0.02 per eV per atom."]}, "run_times": {"this_calculation": ["VASP, vdW-DF3-opt2 single point, 2 runs (5 atoms, 49 k-points, spin-polarised, light settings): 22 to 27 s each on 16 vCPUs.", "The learned potential PET-OMat, finite-difference Hessian to precondition DFT's relaxation, 6 runs (5 atoms): 6 to 7 s each on 4 vCPUs (AMD EPYC), summing to 40 s.", "VASP, vdW-DF3-opt2 relaxation, 6 runs (5 atoms): from 71 s (121 k-points, 4 steps) to 2.6 min (392 k-points, 4 steps) on 16 vCPUs, summing to 11 min.", "VASP, vdW-DF3-opt2 single point with band energies (5 atoms, 338 k-points, bands at 462 k-points): 2.6 min on 16 vCPUs (AMD EPYC).", "Together these used 3.9 vCPU-hours."]}}